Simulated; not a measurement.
{"material": "amorphous Si₉₂Zr₈ oxynitride with 84% N", "family": "silicate glasses and oxynitrides", "design": {"base": "Si", "second": "Zr", "second_percent": 8, "third": null, "third_percent": 0, "fourth": null, "fourth_percent": 0, "nitrogen": 84}, "nominal_atomic_percent": {"N": 49.12, "O": 9.36, "Si": 38.2, "Zr": 3.32}, "method": "One cell of this glass, which learned potentials quenched from the melt and DFT then relaxed. One cell's values scatter about the glass's. Springs kept the hot anions from pairing. So fast a quench leaves more disorder than a real glass has, and the composition may really crystallise or unmix. VASP then calculated the cells in r²SCAN+rVV10 at one k-point, without spin. A cell counts as relaxed if no force is over 0.15 eV/Å. A learned potential proposes how the ions follow a strain or a field, and directions in which it slides are pinned. That can leave one cell's modulus a fifth too high. The moduli are Voigt's averages, an upper bound. Neighbours are counted within 1.32 times the cation's usual distance to its three nearest anions, and their means are over the cations. The mean bond length averages each kind of bond's median. The formation energy is from the elements' crystals and molecules, whose runs had their own cutoff and k-meshes, with no correction. The electrons' responses are plain r²SCAN's. The spectrum is of independent electrons on a finer mesh, with the empty bands raised by HSE06's shift. Tauc's line is fitted where α is 30,000 to 200,000 per cm, and no gap is given where it ends well below the cells' lowest transitions. The index is at 633 nm, from ε∞ in a finite field, with that spectrum's dispersion.", "check_against_measurements": {"summary": "Against measurements on dense films and bulk glasses of oxides and oxynitrides, this method's mean error, and its root-mean-square error in a change, were: density 1% low and 5% (45 cases); Young's modulus 18% low and 21% (29 cases); index 1% high and 3% (34 cases); dielectric constant κ 3% low and 37% (76 cases); Tauc gap 13% low and 23% (31 cases, and 1 with no value). Over amorphous materials of all sorts, they were 1% high and 2% for 50 bond lengths, and 1% high and 13% for 53 coordination numbers. No formation energy or thermal conductivity was compared.", "properties": {"density": {"bar": "met", "least_change_taken_as_resolved": "12%"}, "Young's modulus": {"bar": "missed, with an error in a change of 21% (23% among films), against a bar of 11% and 64% for predicting no change", "least_change_taken_as_resolved": "26%"}, "refractive index": {"bar": "missed, with an error in a change of 4.1% among films, against a bar of 3.5% and 19% for predicting no change", "least_change_taken_as_resolved": "7%"}, "dielectric constant κ": {"bar": "missed, with an error in a change of 37% (45% among films), against a bar of 15% and 90% for predicting no change", "least_change_taken_as_resolved": "45%"}, "Tauc gap": {"bar": "missed, with an error in a change of 23%, against a bar of 9% and 39% for predicting no change", "least_change_taken_as_resolved": "26%"}, "mean bond length": {"bar": "missed, with an error in a change of 2.7% among films, against a bar of 2% and 22% for predicting no change", "least_change_taken_as_resolved": "4%"}, "mean coordination number": {"bar": "missed, with an error in a change of 13% (15% among films), against a bar of 10% and 69% for predicting no change", "least_change_taken_as_resolved": "17%"}}}, "atoms_in_the_cell": {"N": 50, "O": 9, "Si": 39, "Zr": 3}, "density_g_per_cm3": 3.155, "youngs_modulus_gpa": 214.057, "mean_coordination": 4.143, "mean_bond_length_angstrom": 1.773, "formation_energy_ev_per_atom": -1.348, "static_dielectric_constant": 9.015, "refractive_index": 2.021, "tauc_gap_ev": 3.952, "bulk_modulus_gpa": 144.526, "shear_modulus_gpa": 85.407, "electronic_dielectric_constant": 3.955, "hse06_gap_between_levels_at_gamma_ev": 3.909, "failures": [], "structure_from_the_learned_potential": {"cubic_cell_side_angstrom": 10.524, "positions_angstrom": {"N": [[6.339, 9.073, 8.639], [7.867, 3.701, 3.572], [8.676, 8.791, 3.147], [0.413, 7.723, 0.13], [6.03, 9.716, 3.055], [1.836, 1.738, 9.142], [0.157, 4.869, 10.189], [4.284, 4.137, 1.675], [4.82, 2.111, 3.418], [1.577, 3.24, 2.069], [8.217, 1.071, 2.242], [0.435, 0.914, 0.74], [0.575, 0.84, 6.148], [9.493, 3.231, 1.381], [3.615, 9.022, 7.596], [4.505, 7.443, 5.304], [5.434, 5.74, 10.127], [4.588, 0.99, 8.657], [7.457, 9.885, 0.693], [2.375, 9.799, 10.145], [3.063, 5.089, 3.979], [8.406, 10.472, 7.013], [5.924, 2.036, 0.727], [4.019, 3.34, 9.027], [1.61, 0.646, 3.263], [4.995, 8.899, 0.522], [0.269, 9.951, 8.464], [2.126, 2.602, 4.952], [7.659, 7.394, 0.129], [1.909, 7.241, 6.555], [4.063, 0.289, 4.81], [4.912, 6.757, 2.473], [10.09, 3.378, 7.71], [3.424, 9.338, 2.39], [2.092, 4.428, 6.784], [7.087, 1.189, 4.734], [0.219, 4.665, 4.935], [8.612, 6.335, 4.462], [2.134, 6.374, 9.099], [7.067, 5.022, 1.313], [7.263, 8.234, 5.775], [8.112, 4.399, 6.222], [0.522, 7.258, 3.729], [2.233, 9.043, 4.976], [5.991, 5.584, 4.806], [10.018, 8.711, 5.806], [8.062, 4.946, 9.071], [3.369, 1.361, 0.943], [9.732, 5.462, 2.215], [1.787, 5.589, 1.404]], "O": [[10.041, 5.805, 7.549], [5.839, 4.156, 7.876], [5.954, 10.316, 6.657], [8.462, 1.498, 10.191], [6.725, 2.071, 7.475], [4.432, 2.54, 6.298], [9.829, 1.926, 4.144], [6.583, 6.42, 7.336], [4.066, 5.851, 7.668]], "Si": [[0.807, 1.441, 4.591], [9.847, 4.565, 6.439], [3.792, 2.011, 4.888], [7.195, 5.806, 10.285], [5.138, 2.506, 7.82], [6.605, 8.71, 10.306], [4.487, 6.144, 4.101], [8.258, 2.029, 3.736], [3.256, 8.297, 6.121], [7.247, 4.95, 7.572], [1.057, 0.332, 9.706], [2.42, 5.894, 7.521], [4.915, 9.976, 8.023], [3.444, 1.861, 9.643], [0.933, 7.975, 5.178], [0.363, 4.336, 1.302], [8.388, 4.319, 2.065], [7.191, 0.981, 6.422], [9.767, 4.704, 8.816], [9.452, 1.636, 0.957], [7.181, 1.063, 0.591], [1.713, 1.554, 1.779], [1.224, 6.221, 10.477], [3.574, 9.922, 0.764], [7.239, 9.217, 7.169], [4.934, 8.513, 2.23], [10.155, 5.889, 3.853], [7.558, 4.968, 4.695], [4.718, 2.452, 1.746], [2.735, 4.56, 2.283], [6.072, 6.966, 5.872], [5.363, 5.417, 1.333], [2.815, 10.056, 3.805], [5.558, 0.578, 3.958], [8.699, 8.07, 4.764], [4.653, 4.918, 8.859], [1.949, 4.345, 5.11], [7.651, 9.867, 2.414], [10.116, 10.15, 6.867]], "Zr": [[1.727, 8.404, 8.77], [1.35, 2.501, 7.331], [9.504, 7.577, 1.467]]}}, "structure_relaxed_by_dft": {"cubic_cell_side_angstrom": 10.522, "positions_angstrom": {"N": [[6.341, 9.069, 8.635], [7.864, 3.706, 3.571], [8.692, 8.806, 3.143], [0.416, 7.705, 0.098], [6.034, 9.714, 3.058], [1.842, 1.732, 9.124], [0.192, 4.84, 10.176], [4.278, 4.129, 1.672], [4.82, 2.113, 3.417], [1.575, 3.241, 2.076], [8.206, 1.081, 2.234], [0.433, 0.929, 0.734], [0.568, 0.833, 6.141], [9.488, 3.237, 1.377], [3.61, 9.031, 7.608], [4.495, 7.448, 5.311], [5.427, 5.744, 10.126], [4.596, 1.002, 8.662], [7.446, 9.884, 0.688], [2.369, 9.794, 10.147], [3.067, 5.079, 3.985], [8.404, 10.469, 6.999], [5.917, 2.034, 0.717], [4.021, 3.352, 9.033], [1.608, 0.644, 3.258], [4.995, 8.893, 0.524], [0.268, 9.941, 8.458], [2.121, 2.594, 4.958], [7.676, 7.392, 0.135], [1.9, 7.249, 6.565], [4.055, 0.289, 4.813], [4.91, 6.753, 2.479], [10.087, 3.364, 7.71], [3.428, 9.337, 2.395], [2.081, 4.423, 6.791], [7.089, 1.198, 4.731], [0.218, 4.668, 4.941], [8.599, 6.338, 4.436], [2.188, 6.368, 9.109], [7.057, 5.028, 1.315], [7.256, 8.22, 5.781], [8.115, 4.411, 6.223], [0.529, 7.243, 3.724], [2.221, 9.042, 4.975], [5.982, 5.584, 4.822], [10.006, 8.701, 5.797], [8.065, 4.939, 9.079], [3.362, 1.362, 0.944], [9.737, 5.46, 2.203], [1.792, 5.595, 1.405]], "O": [[10.058, 5.798, 7.564], [5.839, 4.16, 7.876], [5.946, 10.328, 6.656], [8.458, 1.504, 10.175], [6.734, 2.079, 7.479], [4.443, 2.546, 6.292], [9.827, 1.933, 4.137], [6.582, 6.421, 7.357], [4.074, 5.842, 7.625]], "Si": [[0.8, 1.434, 4.584], [9.847, 4.561, 6.445], [3.79, 2.013, 4.89], [7.195, 5.812, 10.283], [5.144, 2.518, 7.824], [6.611, 8.696, 10.303], [4.485, 6.145, 4.11], [8.253, 2.035, 3.728], [3.249, 8.314, 6.129], [7.253, 4.946, 7.579], [1.054, 0.336, 9.701], [2.425, 5.889, 7.515], [4.913, 9.983, 8.03], [3.445, 1.868, 9.646], [0.928, 7.971, 5.178], [0.366, 4.331, 1.305], [8.381, 4.328, 2.062], [7.193, 0.994, 6.421], [9.767, 4.68, 8.825], [9.446, 1.647, 0.95], [7.175, 1.061, 0.576], [1.71, 1.556, 1.779], [1.239, 6.201, 10.464], [3.569, 9.914, 0.766], [7.232, 9.22, 7.161], [4.939, 8.514, 2.236], [10.146, 5.88, 3.851], [7.553, 4.971, 4.697], [4.72, 2.446, 1.744], [2.733, 4.563, 2.286], [6.055, 6.962, 5.893], [5.352, 5.415, 1.334], [2.813, 10.055, 3.808], [5.557, 0.572, 3.964], [8.684, 8.075, 4.752], [4.643, 4.933, 8.85], [1.946, 4.341, 5.116], [7.651, 9.875, 2.411], [10.108, 10.137, 6.862]], "Zr": [[1.72, 8.391, 8.782], [1.348, 2.483, 7.316], [9.543, 7.575, 1.491]]}}, "run_times": ["melt and quench on the learned potential PET-MAD-S 1.6 (with VASP's single points, to correct its pressure), 6 runs (99 to 101 atoms): 9,169 to 11,267 s each on 4 vCPUs (AMD EPYC).", "r²SCAN+rVV10 relaxation in VASP, 6 runs (99 to 101 atoms): 222 to 567 s each on 16 vCPUs (AMD EPYC).", "r²SCAN response to a field in VASP, 4 runs (99 to 101 atoms): 725 to 1,241 s each on 16 vCPUs (AMD EPYC, Intel Xeon).", "r²SCAN+rVV10 force constants in VASP, 4 runs (99 to 101 atoms): 510 to 806 s each on 16 vCPUs (AMD EPYC).", "r²SCAN+rVV10 elastic constants in VASP, 6 runs (99 to 101 atoms): 475 to 3,313 s each on 16 vCPUs (AMD EPYC, Intel Xeon).", "HSE06 levels in VASP, 4 runs (99 to 101 atoms): 105 to 266 s each on 16 vCPUs (AMD EPYC).", "r²SCAN optical spectrum in VASP, 4 runs (99 to 101 atoms): 346 to 780 s each on 16 vCPUs (AMD EPYC, Intel Xeon)."]}